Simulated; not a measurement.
{"material": "amorphous Ti₆₇Nb₁₇Ga₉Zr₇ oxide", "family": "optical oxide films and glasses", "design": {"base": "Ti", "second": "Nb", "second_percent": 17, "third": "Ga", "third_percent": 9, "fourth": "Zr", "fourth_percent": 7}, "nominal_atomic_percent": {"Ga": 2.96, "Nb": 5.59, "O": 67.11, "Ti": 22.04, "Zr": 2.3}, "method": "One cell of this glass, which learned potentials quenched from the melt and DFT then relaxed. One cell's values scatter about the glass's. Springs kept the hot anions from pairing. So fast a quench leaves more disorder than a real glass has, and the composition may really crystallise or unmix. VASP then calculated the cells in r²SCAN+rVV10 at one k-point, without spin. A cell counts as relaxed if no force is over 0.15 eV/Å. A learned potential proposes how the ions follow a strain or a field, and directions in which it slides are pinned. That can leave one cell's modulus a fifth too high. The moduli are Voigt's averages, an upper bound. Neighbours are counted within 1.32 times the cation's usual distance to its three nearest anions, and their means are over the cations. The mean bond length averages each kind of bond's median. The formation energy is from the elements' crystals and molecules, whose runs had their own cutoff and k-meshes, with no correction. The electrons' responses are plain r²SCAN's. The spectrum is of independent electrons on a finer mesh, with the empty bands raised by HSE06's shift. Tauc's line is fitted where α is 30,000 to 200,000 per cm, and no gap is given where it ends well below the cells' lowest transitions. The index is at 633 nm, from ε∞ in a finite field, with that spectrum's dispersion.", "check_against_measurements": {"summary": "Against measurements on dense films and bulk glasses of oxides and oxynitrides, this method's mean error, and its root-mean-square error in a change, were: density 1% low and 5% (45 cases); Young's modulus 18% low and 21% (29 cases); index 1% high and 3% (34 cases); dielectric constant κ 3% low and 37% (76 cases); Tauc gap 13% low and 23% (31 cases, and 1 with no value). Over amorphous materials of all sorts, they were 1% high and 2% for 50 bond lengths, and 1% high and 13% for 53 coordination numbers. No formation energy or thermal conductivity was compared.", "properties": {"density": {"bar": "met", "least_change_taken_as_resolved": "12%"}, "Young's modulus": {"bar": "missed, with an error in a change of 21% (23% among films), against a bar of 11% and 64% for predicting no change", "least_change_taken_as_resolved": "26%"}, "refractive index": {"bar": "missed, with an error in a change of 4.1% among films, against a bar of 3.5% and 19% for predicting no change", "least_change_taken_as_resolved": "7%"}, "dielectric constant κ": {"bar": "missed, with an error in a change of 37% (45% among films), against a bar of 15% and 90% for predicting no change", "least_change_taken_as_resolved": "57%"}, "Tauc gap": {"bar": "missed, with an error in a change of 23%, against a bar of 9% and 39% for predicting no change", "least_change_taken_as_resolved": "26%"}, "mean bond length": {"bar": "missed, with an error in a change of 2.7% among films, against a bar of 2% and 22% for predicting no change", "least_change_taken_as_resolved": "4%"}, "mean coordination number": {"bar": "missed, with an error in a change of 13% (15% among films), against a bar of 10% and 69% for predicting no change", "least_change_taken_as_resolved": "17%"}}}, "atoms_in_the_cell": {"Ga": 3, "Nb": 5, "O": 67, "Ti": 22, "Zr": 3}, "density_g_per_cm3": 4.33, "youngs_modulus_gpa": 120.714, "mean_coordination": 5.606, "mean_bond_length_angstrom": 1.963, "formation_energy_ev_per_atom": -3.139, "bulk_modulus_gpa": 90.743, "shear_modulus_gpa": 47.217, "failures": [], "structure_from_the_learned_potential": {"cubic_cell_side_angstrom": 10.566, "positions_angstrom": {"Ga": [[3.152, 4.866, 3.444], [9.803, 4.176, 2.426], [7.949, 0.439, 1.624]], "Nb": [[7.966, 4.672, 5.432], [9.93, 9.808, 4.155], [8.673, 0.229, 8.509], [3.468, 6.679, 10.143], [9.712, 7.826, 7.89]], "O": [[10.106, 9.826, 7.313], [0.214, 8.143, 4.302], [1.479, 9.947, 3.2], [2.555, 8.096, 9.257], [3.375, 8.364, 3.651], [9.586, 4.321, 6.386], [5.902, 2.324, 7.599], [3.205, 3.993, 1.833], [5.608, 10.273, 6.369], [0.049, 8.602, 9.704], [7.448, 4.851, 7.657], [9.355, 10.159, 2.48], [6.335, 7.957, 7.023], [6.813, 0.485, 9.092], [4.789, 4.647, 7.412], [9.558, 6.365, 9.238], [8.815, 2.634, 1.611], [4.365, 6.956, 8.267], [8.893, 0.699, 10.435], [8.731, 7.745, 0.791], [5.739, 8.573, 4.267], [0.866, 7.55, 7.222], [7.964, 5.013, 0.856], [0.829, 0.395, 0.714], [6.774, 9.693, 0.9], [1.687, 5.949, 0.009], [1.874, 6.135, 3.249], [1.841, 1.937, 2.845], [0.025, 0.805, 5.053], [10.268, 1.586, 8.411], [0.493, 3.757, 1.117], [9.464, 3.717, 9.347], [8.087, 1.023, 6.925], [4.989, 1.531, 4.849], [0.001, 3.492, 3.956], [3.409, 2.56, 7.966], [7.1, 0.82, 3.358], [6.609, 6.006, 5.592], [8.338, 9.569, 5.165], [10.074, 6.072, 1.915], [1.224, 8.198, 1.25], [4.566, 2.002, 10.138], [1.729, 0.038, 8.607], [8.757, 7.228, 6.465], [6.41, 1.504, 1.042], [8.375, 4.925, 3.548], [2.883, 6.035, 6.13], [1.832, 2.511, 10.051], [4.156, 0.343, 2.833], [3.983, 7.286, 1.2], [3.598, 8.756, 6.529], [4.696, 5.858, 3.599], [2.411, 0.323, 5.847], [6.774, 6.505, 9.358], [8.242, 8.924, 8.812], [2.722, 3.618, 4.756], [7.167, 3.079, 5.32], [1.321, 4.622, 7.983], [1.139, 2.514, 6.541], [5.986, 3.438, 2.59], [3.84, 4.785, 9.89], [4.357, 0.039, 8.587], [6.592, 3.691, 9.906], [5.485, 8.785, 9.671], [8.106, 7.474, 3.734], [3.202, 10.425, 0.33], [6.45, 7.138, 1.638]], "Ti": [[7.063, 3.324, 1.182], [2.355, 0.413, 2.072], [6.434, 1.469, 6.197], [10.487, 3.54, 7.727], [8.046, 5.033, 9.466], [8.197, 6.54, 2.246], [1.633, 7.87, 3.12], [7.28, 8.097, 5.277], [1.184, 2.377, 4.48], [2.667, 7.372, 7.24], [5.074, 3.349, 8.851], [6.991, 8.053, 0.047], [3.105, 1.263, 9.224], [0.949, 0.568, 6.899], [5.56, 0.178, 10.256], [5.009, 9.047, 7.798], [10.522, 7.083, 0.375], [6.046, 6.105, 7.498], [2.211, 4.107, 0.419], [1.528, 9.543, 10.231], [5.605, 1.641, 3.059], [4.918, 7.434, 2.95]], "Zr": [[4.119, 10.103, 4.886], [10.37, 2.107, 0.033], [2.835, 4.098, 6.736]]}}, "structure_relaxed_by_dft": {"cubic_cell_side_angstrom": 10.562, "positions_angstrom": {"Ga": [[3.167, 4.864, 3.435], [9.805, 4.174, 2.427], [7.951, 0.451, 1.626]], "Nb": [[7.981, 4.667, 5.416], [9.921, 9.8, 4.159], [8.656, 0.212, 8.509], [3.492, 6.699, 10.142], [9.718, 7.808, 7.894]], "O": [[10.092, 9.808, 7.316], [0.205, 8.13, 4.299], [1.479, 9.949, 3.213], [2.57, 8.111, 9.261], [3.368, 8.361, 3.663], [9.591, 4.323, 6.384], [5.908, 2.329, 7.607], [3.206, 3.997, 1.814], [5.614, 10.279, 6.383], [0.067, 8.596, 9.689], [7.46, 4.851, 7.658], [9.353, 10.148, 2.479], [6.332, 7.951, 7.021], [6.79, 0.439, 9.078], [4.798, 4.642, 7.404], [9.556, 6.351, 9.235], [8.815, 2.614, 1.604], [4.363, 6.965, 8.252], [8.888, 0.692, 10.417], [8.737, 7.738, 0.788], [5.732, 8.585, 4.276], [0.877, 7.537, 7.222], [7.952, 5.005, 0.869], [0.835, 0.406, 0.716], [6.771, 9.691, 0.903], [1.694, 5.969, 0.003], [1.875, 6.13, 3.244], [1.843, 1.942, 2.839], [0.021, 0.8, 5.054], [10.269, 1.587, 8.402], [0.489, 3.765, 1.102], [9.446, 3.706, 9.335], [8.099, 1.031, 6.926], [4.992, 1.534, 4.857], [10.555, 3.481, 3.962], [3.413, 2.568, 7.961], [7.102, 0.826, 3.363], [6.605, 5.988, 5.599], [8.331, 9.565, 5.166], [10.069, 6.07, 1.914], [1.209, 8.207, 1.261], [4.561, 2.004, 10.131], [1.718, 0.047, 8.608], [8.752, 7.225, 6.464], [6.401, 1.5, 1.024], [8.366, 4.911, 3.53], [2.897, 6.033, 6.119], [1.827, 2.525, 10.027], [4.154, 0.338, 2.838], [3.953, 7.305, 1.226], [3.613, 8.753, 6.526], [4.712, 5.87, 3.592], [2.407, 0.324, 5.855], [6.771, 6.497, 9.361], [8.227, 8.897, 8.827], [2.727, 3.608, 4.745], [7.176, 3.077, 5.322], [1.332, 4.603, 7.992], [1.141, 2.515, 6.526], [5.965, 3.426, 2.584], [3.839, 4.803, 9.868], [4.329, 0.033, 8.585], [6.591, 3.688, 9.912], [5.464, 8.763, 9.686], [8.071, 7.444, 3.736], [3.213, 10.419, 0.336], [6.45, 7.152, 1.62]], "Ti": [[7.056, 3.32, 1.185], [2.352, 0.414, 2.073], [6.443, 1.464, 6.208], [10.485, 3.533, 7.724], [8.04, 5.028, 9.451], [8.181, 6.526, 2.229], [1.63, 7.868, 3.123], [7.277, 8.089, 5.278], [1.183, 2.368, 4.476], [2.68, 7.374, 7.229], [5.074, 3.359, 8.85], [7.007, 8.057, 0.029], [3.105, 1.281, 9.214], [0.928, 0.57, 6.9], [5.545, 0.174, 10.276], [5.022, 9.056, 7.808], [10.532, 7.082, 0.386], [6.048, 6.102, 7.484], [2.206, 4.123, 0.402], [1.533, 9.554, 10.216], [5.594, 1.639, 3.076], [4.916, 7.456, 2.951]], "Zr": [[4.105, 10.103, 4.893], [10.368, 2.11, 0.027], [2.841, 4.098, 6.724]]}}, "run_times": ["melt and quench on the learned potential PET-MAD-S 1.6 (with VASP's single points, to correct its pressure), 6 runs (97 to 103 atoms): 7,315 to 8,026 s each on 4 vCPUs (AMD EPYC).", "r²SCAN+rVV10 relaxation in VASP, 6 runs (97 to 103 atoms): 675 to 5,627 s each on 16 vCPUs (AMD EPYC).", "r²SCAN response to a field in VASP, 4 runs (97 to 103 atoms): 2,006 to 3,313 s each on 16 vCPUs (AMD EPYC).", "r²SCAN+rVV10 force constants in VASP, 4 runs (97 to 103 atoms): 1,506 to 2,871 s each on 16 vCPUs (AMD EPYC).", "r²SCAN+rVV10 elastic constants in VASP, 6 runs (97 to 103 atoms): 2,056 to 5,303 s each on 16 vCPUs (AMD EPYC, Intel Xeon).", "HSE06 levels in VASP, 4 runs (97 to 103 atoms): 204 to 342 s each on 16 vCPUs (AMD EPYC).", "r²SCAN optical spectrum in VASP, 4 runs (97 to 103 atoms): 689 to 1,180 s each on 16 vCPUs (AMD EPYC)."]}